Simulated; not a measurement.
{"formula": "ScVSbO6", "space_group": "C2/c", "property": "lattice thermal conductivity", "of": {"temperature_K": 600}, "method": {"name": "the phonons' Boltzmann equation with three-phonon, four-phonon and isotope scattering but none by spins, and wave-like tunnelling between branches, on forces from r²SCAN+U", "program": "The DFT code, phono3py 4.13 and FourPhonon 1.3, with our own scripts for the force constants", "known_error": "In our test of r²SCAN near 300 K on 7 crystals with such strongly damped phonons, it was typically a factor of 1.4 from the measured value, and mostly too low. None of those was a metal or a magnet, or held hydrogen."}, "notes": ["The crystal is taken as perfectly ordered, and any mixing of its elements on one kind of site, as in a solid solution, would usually lower the conductivity, and greatly if their masses differ widely.", "The conductivity is a mean over directions, for the perfect lattice as it is at 0 K, whether or not that survives to this temperature.", "The force constants were fitted to the forces in 78 randomly displaced supercells, with Born charges found by perturbation theory with PBEsol+U, on the crystal as relaxed in that, with a U of 2.4 eV on V.", "The forces are those of the ferromagnetic state that was calculated, at 0 K. Heat that the spins carry is left out, and so is their scattering of phonons. That scattering would lower the lattice's part, above all where the spins are disordered. In our test at 300 K, MnF₂, MnO and MnTe, and NiO and Fe₂O₃ with a U, came out at 0.7 to 1.4 times their measured conductivities, but Cr₂O₃ at 3.4 times.", "The strongest bonds set the cubic forces' share, which says little of a loosely held atom.", "The carriers' medians are weighted by the heat that each mode carries, and that of the free path needn't be the product of the other two. These medians follow whichever modes still carry the heat, so more scattering can raise them.", "Branches are counted from the lowest at each wavevector.", "The phonons' mesh has 350 wavevectors, and a listed mode's share of the heat is that of all its equivalent wavevectors together. The modes nearest Γ also stand for the longer waves that the mesh misses, so their shares, and those of the lowest frequencies, depend on the mesh.", "Tunnelling between branches is in the conductivity, and is left out of the shares of the heat and of the medians.", "An element's sites are numbered in the order in which the structure lists them.", "The heat capacity and the diffusivity too are the vibrations' alone.", "Wavevectors q are in the reciprocal axes of the conventional cell.", "The values leave out spin–orbit coupling.", "The remaining notes are on the crystal's structure and ground state.", "r²SCAN+U can choose the wrong magnetic order, or give one to a crystal that really has none.", "A U can give moments to a compound with one d electron that really has none, as it does the metal SrVO₃, and VO₂, whose ions really pair.", "With a U, an order of the d orbitals can distort a crystal far more than it really does."], "caution": "Some of these results are doubtful; see the notes after them.", "values": {"conductivity_W_per_m_K": 3.2, "conductivity_by_axis_W_per_m_K": {"a": 3.7, "b": 3.2, "c": 2.8}, "isotopically_pure_conductivity_W_per_m_K": 3.2, "conductivity_in_100_nm_grains_W_per_m_K": 2.7, "conductivity_by_axis_within_one_100_nm_grain_W_per_m_K": {"a": 3.1, "b": 2.7, "c": 2.3}, "frequency_below_which_heat_is_carried_in_100_nm_grains_cm-1": {"50%": 88, "90%": 269}, "percent_of_heat_by_the_lowest_three_branches_in_100_nm_grains": 63, "lattice_thermal_diffusivity_mm2_per_s": 0.96, "isochoric_heat_capacity_MJ_per_m3_K": 3.37, "heat_carriers": {"median_free_path_nm": 17, "median_speed_km_per_s": 3.6, "median_lifetime_ps": 3.3, "percent_of_heat_capacity_that_carries_half_the_heat": 0.54}, "frequency_below_which_heat_is_carried_cm-1": {"50%": 76, "90%": 245}, "percent_of_heat_by_frequency_cm-1": {"0 to 50": 26, "50 to 100": 41, "100 to 150": 13, "150 to 200": 7, "200 to 250": 4, "250 to 300": 3, "300 to 350": 2, "over 350": 5}, "percent_of_heat_by_branch": {"1": 27, "2": 19, "3": 23, "4": 4, "5": 3, "6": 3, "7 to 54": 20}, "modes_that_carry_the_most_heat": [{"branch": 3, "at": "q = (0, 0, 1/5)", "equivalent_wavevectors": 2, "frequency_cm-1": 46, "speed_km_per_s": 6.2, "lifetime_ps": 17, "percent_of_heat": 4.7}, {"branch": 1, "at": "q = (0, 1/5, 1/5)", "equivalent_wavevectors": 4, "frequency_cm-1": 38, "speed_km_per_s": 3.6, "lifetime_ps": 25, "percent_of_heat": 4.5}, {"branch": 3, "at": "q = (1/7, 0, 0)", "equivalent_wavevectors": 2, "frequency_cm-1": 76, "speed_km_per_s": 7.8, "lifetime_ps": 6.6, "percent_of_heat": 4.1}, {"branch": 3, "at": "q = (1/7, 1/5, 0)", "equivalent_wavevectors": 4, "frequency_cm-1": 95, "speed_km_per_s": 7.4, "lifetime_ps": 3.6, "percent_of_heat": 3.1}, {"branch": 1, "at": "q = (0, 1/5, 0)", "equivalent_wavevectors": 2, "frequency_cm-1": 29, "speed_km_per_s": 3.8, "lifetime_ps": 24, "percent_of_heat": 2.6}, {"branch": 3, "at": "q = (0, 1/5, 0)", "equivalent_wavevectors": 2, "frequency_cm-1": 55, "speed_km_per_s": 7.3, "lifetime_ps": 6.5, "percent_of_heat": 2.6}, {"branch": 2, "at": "q = (0, 1/5, 1/5)", "equivalent_wavevectors": 4, "frequency_cm-1": 44, "speed_km_per_s": 4.3, "lifetime_ps": 7.9, "percent_of_heat": 2.0}, {"branch": 1, "at": "q = (1/7, 0, −1/5)", "equivalent_wavevectors": 2, "frequency_cm-1": 43, "speed_km_per_s": 3.6, "lifetime_ps": 18, "percent_of_heat": 1.8}], "heat_capacity_weighted_anharmonic_linewidth_percent_of_frequency": 4.6, "cubic_forces_at_classical_thermal_displacements_percent_of_harmonic": 20, "four_phonon_percent_of_heat_carrying_phonons_scattering": 6, "tunnelling_percent_of_conductivity": 21}, "structure": {"cell": {"a": 5.007, "b": 8.902, "c": 9.111, "beta": 90.72}, "sites": [["Sc", "4a", 0, 0, 0], ["V", "4e", 0, 0.3375, 0.25], ["Sb", "4e", 0, 0.664, 0.25], ["O", "8f", 0.1491, 0.4955, 0.1336], ["O", "8f", 0.1692, 0.1719, 0.1328], ["O", "8f", 0.184, 0.1754, 0.6352]], "relaxed_in": "r²SCAN+U (U = 1 eV on V)", "starting_structure": "a calculated one from the Alexandria database"}, "ground_state": {"method": "r²SCAN+U", "program": "dft", "energy_above_hull_meV_per_atom": 71, "magnetic_order": "ferromagnetic", "kind_of_order_is_decided_in_this_method": false}, "notes_on_the_results": {"notes": ["The conductivity would be 5% higher without four-phonon scattering, and unchanged in the relaxation-time approximation.", "Our own correction for the longest sound waves, which phono3py's mesh samples poorly, gives 14% of the conductivity.", "The grains' walls are taken to scatter every phonon. The conductivity in grains includes 0.68 W/(m K) of tunnelling, which was calculated again with the walls' scattering added to the modes' widths. The values by axis within one grain include tunnelling.", "Tunnelling isn't calculated again for the mean values without four-phonon scattering and with one isotope of each element, but is held at 0.68 W/(m K).", "By the fitted force constants, the lowest optical mode at Γ is 115 cm⁻¹, moving the atoms mostly along b, with 55% of its kinetic energy on Sb, 27% on O and 18% on V; and the lowest mode of the waves that double the cell, at q = (0, 0, 1/2), is 69 cm⁻¹, moving the atoms mostly along b, with 44% of its kinetic energy on Sb, 28% on O (10% on O2), 16% on V and 12% on Sc. A mode can be low because its atoms are heavy, so these shares needn't show which atom is held most loosely.", "At 600 K its phonons are strongly damped. Heat then also shifts their frequencies, which is left out, and can change the value by a third or more.", "A separate calculation of its harmonic spectrum, by frozen waves, found no imaginary mode at its own wavevectors.", "The remaining notes are on the crystal's structure and ground state.", "The crystal's relaxation began in space group P-31c with 18 atoms in the primitive cell, and didn't keep that symmetry.", "The magnetic order is undecided, since the lowest states are too close to rank with confidence.", "The gap depends on the order: in r²SCAN+U and on the same k-points, another state, with opposed spins and no net moment, has a gap that is 0.16 eV wider."]}, "run_times": {"this_property": ["Drawing of randomly displaced supercells: 2 s on 4 vCPUs (AMD EPYC).", "r²SCAN+U single point, 82 runs (spin-polarised): from 15 s (54 atoms, 2×2×2 k-mesh) to 3.7 min (72 atoms, 8 k-points) on 16 vCPUs, summing to 88 min.", "PBEsol+U single point, 4 runs (18 atoms, spin-polarised): from 8 s to 18 s (both of those: 48 k-points) on 4 vCPUs, summing to 51 s.", "PBEsol+U search for the lowest filling of the orbitals, 2 runs (18 atoms, 18 k-points, spin-polarised, light settings): 11 s to 1.9 min each on 4 vCPUs (Intel Xeon).", "PBEsol+U relaxation, 2 runs (18 atoms, spin-polarised): 14 s (48 k-points, 9 steps) and 17 s (180 k-points, 2 steps) on 16 vCPUs (AMD EPYC).", "PBEsol+U single point with band energies, 3 runs (18 atoms, 180 k-points, spin-polarised): from 7 s (bands at 10 k-points) to 16 s (bands at 80 k-points) on 16 vCPUs (AMD EPYC), summing to 37 s.", "PBEsol+U DFPT permittivity and Born charges with their ground state (18 atoms, 108 k-points, further k-points of its own for the field's response, spin-polarised): 89 s on 16 vCPUs (AMD EPYC).", "phono3py and FourPhonon, phonon Boltzmann transport with three-phonon scattering and randomly sampled four-phonon processes, after a fit of force constants to given forces (18 atoms, 350 three-phonon q-points): 4.1 min on 16 vCPUs (Intel Xeon).", "Together these used 25 vCPU-hours."]}}